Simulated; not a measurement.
{"film": "amorphous In–Ga–Zn oxide (In:Ga:Zn = 1:2:1)", "defect": "one added H", "method": "Plane-wave PAW DFT in VASP 6.6.1, with the potentials In_d, Ga_d_GW, Zn, O and H, at 450 eV, in a periodic amorphous cell of about 72 metal atoms, made self-consistent at the one k-point (¼, ¼, ¼). Each run begins with a rough one in PBEsol, which in a charged cell gives a BRMIX warning, as it starts from neutral atoms. Every run is a single point at a structure that r²SCAN relaxed in our DFT code, in a cell that a learned potential had quenched. A defect's structure is a minimum from a search about one site. It needn't be the lowest there, nor its charge the stable one. The cell has one defect for about 100 O, and a uniform background cancels any charge. Its O are matched to the perfect film's by the least movement, which also names any vacant site, and a distance from the defect is from the nearest of that site and its H. r²SCAN and LAK are meta-GGAs, and HSE06 is a screened hybrid. A quadrupole coupling, as NMR sees it, is C_Q = eQV_zz/h, where V_zz is the largest principal value in size of the electric field gradient at the nucleus, with the atoms at rest and no spin. η is that tensor's asymmetry, from 0 to 1, and near 1 the sign of C_Q means little. Q is 2.85783 for ²H, −25.58 for ¹⁷O, 772 for ¹¹⁵In, 107 for ⁷¹Ga and 122 for ⁶⁷Zn, in mb (Pyykkö, Mol. Phys. 116, 1328, 2018), the last good to 8%. The cores are frozen, so their polarisation is left out. The atoms described are any H, any hydroxyl's O, the nearest metal to any H on metal and, where electrons are trapped, the nearby metal or pair of metals whose spheres gain most s electrons in r²SCAN. Beside an H, those must also match the metals that hold the electrons in our DFT code. If that leaves no O or no metal, the most changed one is added, which is that within 4 Å whose 1s level the defect moves most, up or down. In, Ga and Zn count as bonded to O within 2.65, 2.35 and 2.5 Å, and to H within 2.45, 2.2 and 2.25, and H to O within 1.3.", "film's_making": "The film is modelled by 8 cubic, periodic and stoichiometric cells of 171 atoms, with no surface and no hydrogen of their own. A learned potential cooled each from a melt, at 10 K/ps from 1,900 to 700 K, at no pressure. r²SCAN relaxed the cells to zero pressure, though a cube keeps a shear stress of about 1 GPa, and aged them: it put a vacancy (neutral, and +2) or a proton at each O, or a hydride beside each metal atom, relaxed, undid that and relaxed again, and kept any form that was over 0.04 eV lower with no O–O or metal–metal bond. A wider search can still find lower ones. A sputtered or ALD film isn't made so, and its structure may differ.", "known_errors": "Against PySCF's r²SCAN with all electrons in 11 small molecules, the gradients at In, Ga and Zn were on average 10 to 12% too small with the usual potentials, and 2 to 4% with semicore ones, which free the next s and p shells. With either they were about 4% too small at O, and 3% too large at H. In four cells of amorphous InGaZnO₄, semicore potentials raised In's by 10%, Ga's by 9% and Zn's by 4%. No value here is corrected for that. In five defects' cells with the usual potentials, a cutoff of 600 eV or four k-points moved an element's in r²SCAN by under 1% on average. No larger cell was tried, and no second code has repeated a film.", "lab_check": "Against seven measured couplings of Zn, Ga and O in crystalline oxides and hydroxides, r²SCAN's median miss was 20%, which misses our bar of 15%, LAK's 20% and HSE06's 18%. r²SCAN's were 20 to 26% too small at three Ga, 43% at the one Zn, and up to 17% too large at three O. With semicore potentials, which we tried afterwards, its median miss was 18%. We found none at In or H, or in a film.", "series": "Quadrupole couplings: added H atoms in amorphous In–Ga–Zn oxide (In:Ga:Zn = 1:2:1)", "cell": {"name": "cell 4, site 84", "atoms_with_no_defect": "In18 Ga36 Zn18 O99", "side_Å": 12.97, "film's_density_g/cm³": 5.66}, "charge": "−1", "hydrogen_is": "H on metal", "atoms_within_4_Å_of_the_defect_or_described_below,_by_their_numbers_in_this_cell,_xyz_in_Å": "H 171: 0.00 0.00 0.00; Ga 20: 0.75 -1.17 0.66; O 84: 0.11 -0.05 -2.48; O 112: 0.42 1.37 2.05; O 101: -0.14 2.36 -0.90; O 103: -2.37 0.62 0.80; Ga 35: -0.32 -1.80 -1.92; O 99: 0.92 -2.40 -0.71; O 149: -0.50 -1.78 2.00; In 1: -1.15 2.38 1.01; O 118: 2.25 -0.71 1.65; O 137: -2.03 -1.67 -1.28; Ga 32: -2.02 -0.59 2.08; O 169: 2.68 1.35 -0.18; Ga 34: -0.94 1.52 -2.42; Ga 48: 2.26 1.34 1.65; Zn 64: -3.15 -0.08 -0.85; Ga 43: 1.69 2.63 -1.09; Ga 53: 1.85 0.11 -3.08; O 168: -2.73 1.00 -2.44", "about_this_form": ["This form came from a search for H on metal, which usually isn't the lowest at this charge: in r²SCAN a hydroxyl beside a metal–metal bond is often lower.", "The film doesn't go back once this defect is undone, so its changes include a lasting rearrangement."], "nuclei": [{"nucleus": "²H of atom 171", "is": "an H on metal", "neighbours_(and_how_many_O_each_metal_has)": "Ga at 1.54 Å (3 O); nearest O at 2.48 and 2.50 Å", "C_Q_MHz": {"r²SCAN": 0.08, "LAK": 0.084, "HSE06": 0.081}, "η": {"r²SCAN": 0.07, "LAK": 0.08, "HSE06": 0.07}}, {"nucleus": "¹⁷O of atom 99", "is": "the most changed O within 4 Å", "neighbours_(and_how_many_O_each_metal_has)": "Ga at 1.83 Å (4 O), Ga at 1.85 Å (3 O)", "from_the_defect_Å": 2.67, "in_the_perfect_film": "Ga at 1.79 Å (4 O), Ga at 1.81 Å (4 O)", "moved_from_there_Å": 0.1, "in_the_perfect_film_in_r²SCAN": {"C_Q_MHz": -6.06, "η": 0.64}, "C_Q_MHz": {"r²SCAN": -4.63, "LAK": -4.39, "HSE06": 4.87}, "η": {"r²SCAN": 1.0, "LAK": 0.95, "HSE06": 0.96}}, {"nucleus": "⁷¹Ga of atom 20", "is": "the nearest metal to an H on metal", "neighbours": "O at 1.85, 1.86 and 1.93 Å; H at 1.54 Å; nearest metal Ga at 2.86 Å", "from_the_defect_Å": 1.54, "in_the_perfect_film": "O at 1.79, 1.85, 1.87 and 1.94 Å; nearest metal Zn at 3.06 Å", "moved_from_there_Å": 1.05, "in_the_perfect_film_in_r²SCAN": {"C_Q_MHz": -19.7, "η": 0.91}, "C_Q_MHz": {"r²SCAN": 24.1, "LAK": 24.1, "HSE06": 25.0}, "η": {"r²SCAN": 0.71, "LAK": 0.73, "HSE06": 0.69}}], "other_atoms_within_4_Å": {"columns": "the atom (and its neighbours), its distance from the defect in Å, C_Q in MHz in the perfect film in r²SCAN, the same here in r²SCAN, LAK and HSE06, and η here in r²SCAN", "rows": ["O 84 (Ga3) 2.48 6.20 6.57 6.26 6.74 0.30", "O 112 (InGa2) 2.50 4.83 5.51 5.25 5.68 0.33", "O 101 (InGa2) 2.53 6.53 6.64 6.31 6.82 0.09", "O 103 (InGaZn) 2.58 5.58 5.68 5.31 5.88 0.49", "Ga 35 (4 O) 2.65 -12.5 -14.2 -14.1 -14.9 0.93", "O 149 (In2Ga2) 2.73 2.99 2.09 2.00 2.16 0.71", "In 1 (5 O) 2.83 -233 -234 -232 -246 0.36", "O 118 (InGa2Zn) 2.88 -3.46 -2.10 -2.05 -2.22 0.90", "O 137 (Ga2Zn) 2.93 5.15 5.19 4.78 5.43 0.32", "Ga 32 (4 O) 2.96 -27.9 -25.9 -25.9 -27.0 0.60", "O 169 (Ga3) 3.01 6.11 5.95 5.56 6.16 0.24", "Ga 34 (4 O) 3.01 -11.9 -10.7 -10.8 -11.4 0.57", "Ga 48 (5 O) 3.10 21.5 -8.7 -8.7 -9.0 0.74", "Zn 64 (4 O) 3.26 10.4 9.6 9.7 9.9 0.78", "Ga 43 (4 O) 3.31 -18.4 18.4 18.5 19.0 0.88", "Ga 53 (4 O) 3.59 18.7 19.1 19.1 19.8 0.12", "O 168 (Ga2Zn) 3.80 5.41 5.65 5.31 5.81 0.43"]}, "run_times": ["r²SCAN ground state, with core levels and field gradients, in VASP, 2 runs (171 to 172 atoms): 842 to 1,137 s each on 16 vCPUs (AMD EPYC).", "LAK ground state, with core levels and field gradients, in VASP (172 atoms): 549 s on 16 vCPUs (Intel Xeon).", "HSE06 ground state, with core levels and field gradients, in VASP (172 atoms): 2,556 s on 16 vCPUs (Intel Xeon)."]}